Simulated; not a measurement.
{"formula": "La2Ag4Zn5", "space_group": "Fmmm", "property": "electric field gradients and quadrupole couplings", "method": {"name": "r²SCAN", "program": "dft", "known_error": "In our tests on 74 crystals, 83 quadrupole couplings of various elements lay typically 10% from the measured ones, and within 25% four times in five, though small ones can be far off."}, "notes": ["The gradients are for atoms at rest. Vzz is the tensor's principal value of largest size. A coupling is the size of eQVzz/h, for the isotope's tabulated quadrupole moment Q (Stone, IAEA, INDC(NDS)-0833, 2021). A site's number counts its element's sites in the structure's order."], "caution": "Some of these results are doubtful; see the notes after them.", "structure": {"cell": {"a": 5.566, "b": 9.438, "c": 16.974}, "sites": [["La", "8i", 0, 0, 0.3693], ["Ag", "16m", 0, 0.1578, 0.13], ["Zn", "4a", 0, 0, 0], ["Zn", "8e", 0.25, 0.25, 0], ["Zn", "8f", 0.25, 0.25, 0.25]], "relaxed_in": "r²SCAN", "starting_structure": "a guess, made by putting other elements into a known structure and scaling its cell"}, "values": {"sites": {"La": {"Vzz_1e21_V_per_m2": 8.64, "asymmetry": 0.05, "Vzz_axis": "along c", "isotope": "139La", "quadrupole_coupling_size_MHz": 43.1, "highest_NQR_line_MHz": 9.22}, "Ag": {"Vzz_1e21_V_per_m2": -6.55, "asymmetry": 0.23}, "Zn1": {"Vzz_1e21_V_per_m2": -3.77, "asymmetry": 0.29, "isotope": "67Zn", "quadrupole_coupling_size_MHz": 11.1, "highest_NQR_line_MHz": 3.28}, "Zn2": {"Vzz_1e21_V_per_m2": -1.46, "asymmetry": 0.72, "isotope": "67Zn", "quadrupole_coupling_size_MHz": 4.3, "highest_NQR_line_MHz": 1.19}, "Zn3": {"Vzz_1e21_V_per_m2": 5.9, "asymmetry": 0.91, "isotope": "67Zn", "quadrupole_coupling_size_MHz": 17.4, "highest_NQR_line_MHz": 4.67}}}, "ground_state": {"method": "r²SCAN", "program": "dft", "energy_above_hull_meV_per_atom": 37, "magnetic_order": "none"}, "notes_on_the_results": {"notes": ["At Ag, Zn1, Zn2 and Zn3, a coarser mesh of k-points may change the gradient by up to a quarter, or by 0.04 × 10²¹ V/m² where it is small.", "Where the asymmetry is near 1, Vzz's sign and axis say little."]}, "run_times": {"this_property": ["r²SCAN single point with electric field gradients (11 atoms, 864 k-points): 20 s on 16 vCPUs (AMD EPYC).", "r²SCAN single point with electric field gradients (11 atoms, 405 k-points): 36 s on 4 vCPUs (AMD EPYC).", "Together these used 7.7 vCPU-minutes."]}}